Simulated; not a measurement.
{"formula": "Pu5Os3", "space_group": "I4/mcm", "property": "magnetic ground state among collinear orders", "method": {"name": "r²SCAN", "program": "dft", "known_error": "On compounds of Ce, Yb and the actinides in our tests, it told rightly whether a magnet has a net moment or is an antiferromagnet in 29 of 41, and gave moments to 30 of 43 that have no magnetic order. Its competing phases and elements may have used any of our builds. Put on one zero, their energies agreed within 0.13 meV per atom in nine of ten, but about one magnetic run in fifty ended in another state."}, "notes": ["The moments are spins alone, and a site's is that within a sphere whose radius is about 0.4 of its atom's shortest bond.", "A label such as Pu1 counts that element's sites, in the structure's order.", "The values with spin–orbit coupling rest on a further run, with no atom moved and the spins started along c. All the others leave it out. A small change in an actinide's spin doesn't show that the coupling matters little.", "The polarisation is averaged over about 0.1 eV.", "A partly filled 5f shell has several states in r²SCAN, and a calculation can end in one that is up to 0.1 eV per atom above the lowest, with another gap and another ranking of the magnetic orders. In our tests, r²SCAN's volumes for metals with moments on plutonium ran from 6% too small to 10% too large.", "The moments on plutonium are the spins alone, without the orbital moment, which opposes the spin and is usually as large or larger. The real moments on plutonium, and their order, may be quite different, and in many such metals they vanish. With five 5f electrons plutonium's real moment is about 1 μB at most, and with six it is zero, so a larger spin here doesn't mean a larger real moment.", "DFT can miss strong correlation in the 5f bands of plutonium, so the real states at the Fermi level may be quite different.", "r²SCAN can give a metal moments that are too large, or that the real one lacks, and can choose the wrong order."], "caution": "Some of these results are doubtful; see the notes after them.", "values": {"magnetic_order": "ferrimagnetic", "kind_of_order_is_decided_in_this_method": true, "net_moment_μB_per_formula_unit": 25.3, "magnetisation_T": 1.68, "site_moments_μB": {"Pu1": 4.63, "Pu2": 4.79, "Os1": -0.63, "Os2": -0.64}, "spin_polarisation_at_fermi_level_percent": 69, "with_spin_orbit": {"sizes_of_spin_moments_μB": {"Pu": {"from": 4.34, "to": 4.46}, "Os": 0.55}, "net_spin_moment_μB_per_formula_unit": 23.72}, "without_it_on_the_same_k_points": {"sizes_of_spin_moments_μB": {"Pu": {"from": 4.63, "to": 4.79}, "Os": 0.63}, "net_spin_moment_μB_per_formula_unit": 25.32}, "list_of_orders": [{"order": "parallel spins on Pu1 and Pu2 with Os1 and Os2 opposed", "energy_meV_per_magnetic_atom": 0}, {"order": "spins opposed in none of the Pu1–Pu1 pairs at 3.01 Å, none of the Pu2–Pu2 pairs at 3.03 Å, all at 3.54 Å and all of the Pu1–Pu2 pairs at 3.56 Å", "energy_meV_per_magnetic_atom": 23}, {"order": "spins opposed in none of the Pu1–Pu1 pairs at 3.01 Å, none of the Pu2–Pu2 pairs at 3.03 Å, none at 3.54 Å and all of the Pu1–Pu2 pairs at 3.56 Å", "energy_meV_per_magnetic_atom": 49}, {"order": "spins opposed in all of the Pu1–Pu1 pairs at 3.01 Å, none of the Pu2–Pu2 pairs at 3.03 Å, none at 3.54 Å and half of the Pu1–Pu2 pairs at 3.56 Å", "energy_meV_per_magnetic_atom": 56}]}, "structure": {"cell": {"a": 10.802, "c": 6.014}, "sites": [["Pu", "4b", 0, 0.5, 0.25], ["Pu", "16k", 0.0876, 0.2143, 0], ["Os", "4a", 0, 0, 0.25], ["Os", "8h", 0.1546, 0.6546, 0]], "relaxed_in": "r²SCAN", "starting_structure": "a measured one from the Crystallography Open Database"}, "ground_state": {"method": "r²SCAN", "program": "dft", "energy_above_hull_meV_per_atom": 16}, "notes_on_the_results": {"notes": ["By their coarse meshes of k-points, the list's energies can be several meV off.", "Its cell's c ends 6% longer than in the measured structure from which it began, which is beyond the usual error.", "This is the lowest state found from 13 collinear starts. The list's distances and energies, per Pu, are from rougher runs with fewer k-points, on the structure relaxed from parallel spins. With the two compared states relaxed and with the full k-points, the best other state whose large spins aren't parallel lies 18.3 meV per Pu higher. The list leaves out further states, from +59 up."]}}